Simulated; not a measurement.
{"formula": "Tl3CuNb2Se12", "space_group": "P2_1/c", "property": "relaxed structure and ground state", "method": {"name": "vdW-DF-cx", "program": "VASP 6.6.1", "in_general": "The crystal is relaxed with density functional theory in VASP, a plane-wave PAW code, using vdW-DF-cx, a nonlocal van der Waals functional, with spin. DFT starts from a learned potential's guess (PET-MAD or PET-OMat) where that lies near the starting structure, and from the starting structure too where the guess goes far. A few collinear magnetic orders are tried wherever a moment survives, and the relaxation keeps the starting symmetry unless such an order lowers it. All this is at 0 K, for perfectly ordered crystals, without zero-point energy, spin–orbit coupling or a Hubbard U. VASP gives the energies, forces and stresses, and our own optimiser moves the atoms and the cell, with the stress corrected for the finite cutoff.", "caveats": ["Spin–orbit coupling, which is left out, may narrow or close this gap. In our tests on 202 insulators with thallium, pooled over methods from PBE and r²SCAN to hybrids and G₀W₀, it took 0.15 eV off the gap in the median, and up to 1.0."]}, "structure": {"cell": {"a": 9.513, "b": 13.139, "c": 16.768, "beta": 117.89}, "sites": [["Tl", "4e", 0.1102, 0.0897, 0.2349], ["Tl", "4e", 0.2467, 0.5738, 0.9975], ["Tl", "4e", 0.3318, 0.1184, 0.8539], ["Cu", "4e", 0.1062, 0.186, 0.4282], ["Nb", "4e", 0.2169, 0.7236, 0.2204], ["Nb", "4e", 0.4072, 0.2233, 0.5853], ["Se", "4e", 0.0015, 0.6412, 0.6312], ["Se", "4e", -0.0032, 0.1091, 0.0175], ["Se", "4e", 0.0642, 0.706, 0.8015], ["Se", "4e", 0.0845, 0.5588, 0.1587], ["Se", "4e", 0.1264, 0.2261, 0.5751], ["Se", "4e", 0.3279, 0.7195, 0.6154], ["Se", "4e", 0.3517, 0.6574, 0.3946], ["Se", "4e", 0.3579, 0.6029, 0.8219], ["Se", "4e", 0.3632, 0.1552, 0.4383], ["Se", "4e", 0.3863, 0.0821, 0.0638], ["Se", "4e", 0.3894, 0.0653, 0.6733], ["Se", "4e", 0.4996, 0.6772, 0.2458]], "relaxed_in": "vdW-DF-cx", "starting_structure": "a measured one from the Crystallography Open Database", "before_relaxation": {"space_group": "P2_1/c", "cell": {"a": 9.575, "b": 13.172, "c": 16.83, "beta": 117.73}, "sites": [["Tl", "4e", 0.1076, 0.0904, 0.2336], ["Tl", "4e", 0.2391, 0.5797, 0.9969], ["Tl", "4e", 0.3253, 0.1179, 0.85], ["Cu", "4e", 0.1068, 0.1846, 0.4272], ["Nb", "4e", 0.2169, 0.7251, 0.2229], ["Nb", "4e", 0.4102, 0.222, 0.5837], ["Se", "4e", 0.0029, 0.6411, 0.6298], ["Se", "4e", 0.0041, 0.1147, 0.0177], ["Se", "4e", 0.0619, 0.7072, 0.8011], ["Se", "4e", 0.0881, 0.562, 0.1612], ["Se", "4e", 0.1307, 0.2258, 0.575], ["Se", "4e", 0.3333, 0.7203, 0.6204], ["Se", "4e", 0.3531, 0.6585, 0.3968], ["Se", "4e", 0.3597, 0.6012, 0.8231], ["Se", "4e", 0.3629, 0.1553, 0.4382], ["Se", "4e", 0.3916, 0.0844, 0.0617], ["Se", "4e", 0.3942, 0.0644, 0.6711], ["Se", "4e", 0.4973, 0.6792, 0.247]]}}, "values": {"volume_Å3_per_atom": 25.73, "density_g_per_cm3": 6.49, "formation_energy_eV_per_atom": -0.439, "band_gap_eV": 0.86, "least_direct_gap_eV": 0.91, "magnetic_order": "none"}, "measured": ["Measured at 175 K: a = 9.575 Å, b = 13.172 Å, c = 16.830 Å and β = 117.73° (McGuire et al., Chemistry of Materials, 2005; COD 4000525). The relaxed volume is 1.4% smaller. In the measured cell, the relaxed fractional coordinates put every atom within 0.11 Å of its measured place. One Se atom's nearest Se in the measured crystal lies at 2.38 Å, and in the relaxed one those two lie 2.44 Å apart. Either the calculation or the measurement may be at fault, since published coordinates are often much less sure than the cell."], "notes_on_the_results": {"notes": ["Relaxed Tl₃CuNb₂Se₁₂: space group P2_1/c, 72 atoms in the primitive cell, 25.73 Å³ per atom, 6.49 g/cm³", "Neighbours: Tl1 has 8 Se at 3.06 to 3.75 Å and 1 Cu at 3.50 Å [1 more Se at 3.99 Å]. Tl2 has 9 Se at 3.18 to 3.75 Å and 1 Cu at 3.65 Å [1 more Se at 3.95 Å]. Tl3 has 11 Se at 3.25 to 3.90 Å [1 more Se at 4.37 Å]. Cu has 4 Se at 2.39 to 2.50 Å, 2 Nb at 2.88 and 2.96 Å and 2 Tl at 3.50 and 3.65 Å [CuSe₄ tetrahedron, angles 92 to 116°]. Nb1 and Nb2 have 7 Se at 2.47 to 2.86 Å and 1 Cu at 2.88 to 2.96 Å [distorted NbSe₇ pentagonal bipyramid]. Se1 has 1 Cu at 2.50 Å, 2 Se at 2.54 and 2.76 Å, 1 Nb at 2.59 Å and 2 Tl at 3.31 and 3.41 Å. Se2 has 3 Se (1 at 2.46, 1 at 2.54 and 1 at 2.93 Å, the nearest two 90° apart) and 1 Tl at 3.29 Å. Se3 has 1 Nb at 2.58 Å, 3 Se (1 at 2.76, 1 at 2.98 and 1 at 3.02 Å) and 3 Tl (1 at 3.06, 1 at 3.39 and 1 at 3.62 Å). Se4 and Se9 have 1 Cu at 2.39 to 2.40 Å, 1 Nb at 2.47 Å (Cu–Se–Nb 73 to 75°) and 4 Tl at 3.14 to 3.80 Å. Se5 has 1 Cu at 2.44 Å, 1 Se at 2.46 Å, 1 Nb at 2.60 Å and 2 Tl at 3.67 and 3.75 Å. Se6, Se10 and Se11 have 1 Se at 2.42 to 2.46 Å, 1 Nb at 2.55 to 2.60 Å (Se–Se–Nb 62 to 64°) and 2 Tl at 3.18 to 3.55 Å. Se7 has 2 Se at 2.46 and 3.02 Å, 2 Nb at 2.67 and 2.72 Å and 1 Tl at 3.68 Å. Se8 has 2 Se at 2.42 and 2.98 Å, 2 Nb at 2.58 and 2.79 Å and 2 Tl at 3.30 and 3.58 Å. Se12 has 1 Se at 2.44 Å, 2 Nb at 2.59 and 2.86 Å and 3 Tl (1 at 3.75, 1 at 3.88 and 1 at 3.95 Å). The shortest Nb–Nb distance is 3.60 Å and Tl–Nb 3.94 Å.", "DFT ends in this structure both from the starting structure and from a learned potential's guess.", "Formation energy: −0.439 eV per atom, from hcp Tl (space group P6_3/mmc), fcc Cu (space group Fm-3m), bcc Nb (space group Im-3m) and trigonal Se (space group P3_121).", "Magnetism: no moments survive from a start with parallel spins.", "Band gap (vdW-DF-cx): 0.86 eV, indirect, from a point near k = (0.32, 0, −0.71) to a point near k = (0.47, 0.42, 0.07). At their nearest, the two edges' k-points lie 0.23 Å⁻¹ apart. The least direct gap is 0.91 eV, at a point near k = (0.5, 0.37, 0). Spin–orbit coupling, which is left out, may narrow or close this gap. In our tests on 202 insulators with thallium, pooled over methods from PBE and r²SCAN to hybrids and G₀W₀, it took 0.15 eV off the gap in the median, and up to 1.0. Here k is in the reciprocal axes of the conventional cell."]}, "run_times": {"this_calculation": ["The learned potential PET-MAD, first guess at the structure, which DFT may not use (72 atoms): 20 s on 4 vCPUs (Intel Xeon).", "VASP, vdW-DF-cx single point, 4 runs (72 atoms): from 20 min (4 k-points, spin-polarised, light settings) to 79 min (16 k-points) on 32 vCPUs, summing to 3.1 h.", "The learned potential PET-OMat, finite-difference Hessian to precondition DFT's relaxation, 4 runs (72 atoms): 17 to 32 s each on 4 vCPUs, summing to 96 s.", "VASP, vdW-DF-cx relaxation, 4 runs (72 atoms): from 50 min (4 k-points, 4 steps) to 3.0 h (4 k-points, 10 steps) on 32 vCPUs (Intel Xeon), summing to 7.7 h.", "VASP, vdW-DF-cx single point with band energies (72 atoms, 12 k-points, bands at 135 k-points): 7.2 h on 32 vCPUs (Intel Xeon).", "Together these used 577 vCPU-hours."]}}